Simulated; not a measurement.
{"material": "amorphous Si₃N₄", "defect": "holes trapped by the film itself, singly and as a closed-shell pair", "method": "These results are calculated by density functional theory, in the hybrid HSE06 unless a key names another functional. The film is modelled by 6 periodic cells, with no surface, which were chosen from 32 for a low energy, a wide gap and few dangling bonds. First learned NEP potentials quenched them from the melt at about 20 K/ps and a chosen density, with springs against gas molecules, and the learned PET-MAD-S 1.6 annealed those. r²SCAN then aged each by keeping whichever of over 100 local disturbances lowered it, and r²SCAN+rVV10 relaxed it to zero stress. Plain r²SCAN then relaxed its atoms once more. Each site is one cell, with the deepest trap that was found in it at each charge. A pair can lie elsewhere than a single carrier, or switch several bonds, so U needn't be one trap's. Our plane-wave PAW DFT code relaxed each charge at fixed volume and spin, first in r²SCAN (500 eV) from distorted starts and from the neighbouring charges' structures, and then in HSE06 (450 eV) from the best of those, at Γ. Spin–orbit coupling and zero-point motion are left out. Charged cells have Kumagai and Oba's correction, and vertical levels that of Gake et al., both in our own code, with the film's dielectric constants from perturbation theory in r²SCAN, at Γ in one to three of its cells.", "known_error": "In our tests, mostly on vacancies, H and main-group guests in oxides and nitrides, a site's thermodynamic level in HSE06 moved by 0.05 eV in VASP at the same structures (root mean square), by 0.2 in a cell four times as large, and by 0.2 with 60% more starts, which moved a mean of six sites by 0.1. Most hardly moved, and a few by 1 eV or more. Those starts moved HSE06's vertical levels by 0.4 eV, and formation energies in both HSE06 and r²SCAN by 0.2, apart from two sites in Si₃N₄. Where we compared them, HSE06's gaps of such cells lay from about 1.5 eV under measured ones (SiO₂ and AlN) to about 1 over (Nb₂O₅), so whether a level near an edge is in a real film's gap isn't settled.", "check_against_measurements": "We found no measured level of an identified defect in an amorphous nitride. In HSE06, eleven vertical levels in amorphous oxides were 0.9 eV from measured absorption, photoemission and detrapping energies (root mean square), which misses our bar of 0.6, though an absorption also has the attraction that these leave out. The error in a change was 1.2 eV, against 2.1 for predicting none. HSE06's thermodynamic levels in two silicate glasses failed against redox potentials in melts: under 80% of pairs were in order, and changes were worse than predicting none. A melt compensates each charge and these cells don't, and the errors follow the defect's charge, by about 1 eV for each unit.", "definitions": "A level is the Fermi level at which two relaxed charges are equal in energy, whatever barrier lies between them. A vertical level keeps the atoms of its first charge, and has no attraction between electron and hole. Each method's edges are its own highest filled and lowest empty levels of the same cell with nothing added. They can be tail states, and they and the film's own traps can lie on the miscoordinated atoms that a fast quench leaves. U is the level at which a charge gains an electron less that at which it loses one. A carrier counts as spread if under about half of it lies in a sphere of 15 atoms' volume. So small a cell can't hold a shallow, hydrogen-like state. A state with no unpaired electron is spin-restricted. Each method has its own state of each charge, which is the lowest that it found, except that one with a spread carrier has to be 0.7 eV lower to count. Charges that weren't tried can be lower, as the film itself can trap further carriers. A bond is any contact within 0.45 Å of the covalent radii's sum that no third atom bridges at over 80°. An atom's spin or share is that in its Voronoi cell.", "charges_tried": ["+2", "+1", "0"], "site": "3 of 6", "the_host_cells_atoms_by_number_of_bonds_in_r2scan": {"N": {"2": 2, "3": 58, "4": 4}, "Si": {"4": 46, "5": 2}}, "structure_before_relaxing_made_from_the_r2scan_host": {"lattice_angstrom": [[10.363, -0.041, -0.136], [-0.044, 10.863, -0.003], [-0.137, -0.004, 10.615]], "positions_angstrom": {"N1": [3.04, 2.51, 8.43], "N2": [-0.09, 9.05, 1.24], "N3": [1.96, 9.87, 6.26], "N4": [-0.07, 11.38, 4.75], "N5": [0.28, 3.41, 8.57], "N6": [6.81, 1.57, 6.49], "N7": [0.49, 6.35, 8.91], "N8": [5.92, 7.85, 3.99], "N9": [4.31, 0.57, 6.84], "N10": [3.05, 3.86, 4.14], "N11": [4.93, 1.54, 4.39], "N12": [10.06, 4.34, 0.41], "N13": [9.51, 6.53, 1.94], "N14": [2.11, 1.58, 4.83], "N15": [7.26, 5.48, 0.38], "N16": [8.99, 7.84, 4.51], "N17": [4.69, 0.67, 9.92], "N18": [4.78, 9.0, 10.05], "N19": [0.64, 0.8, 7.42], "N20": [9.69, 5.72, 6.24], "N21": [2.15, 7.24, 5.91], "N22": [6.83, 2.34, 9.8], "N23": [4.6, 6.34, 0.4], "N24": [0.63, 3.12, 2.92], "N25": [9.13, 1.8, 0.97], "N26": [2.05, 4.66, 6.71], "N27": [8.69, 7.51, 9.84], "N28": [7.23, 5.23, 6.66], "N29": [8.1, 3.93, 2.38], "N30": [4.66, 8.51, 6.81], "N31": [4.69, 3.41, 6.43], "N32": [3.4, 6.92, 8.5], "N33": [0.88, 5.75, 4.14], "N34": [4.54, 5.79, 5.53], "N35": [4.69, 3.61, 0.44], "N36": [1.81, 2.39, 0.62], "N37": [10.05, 8.76, 7.19], "N38": [7.55, 8.2, 1.79], "N39": [2.55, 10.18, 0.77], "N40": [6.65, 3.65, 4.76], "N41": [8.69, -0.62, 2.88], "N42": [6.31, 1.79, 1.8], "N43": [3.6, 1.41, 2.37], "N44": [8.1, 1.71, 3.92], "N45": [7.56, 7.81, 6.54], "N46": [8.73, 0.95, 8.56], "N47": [0.87, 8.62, 3.64], "N48": [9.04, 2.95, 6.47], "N49": [3.75, 7.38, 2.89], "N50": [0.96, 0.48, 2.42], "N51": [7.62, 5.99, 4.08], "N52": [3.59, 9.48, 4.52], "N53": [2.67, 10.45, 8.66], "N54": [5.63, 10.14, 2.57], "N55": [8.56, 5.0, 8.76], "N56": [6.17, 7.05, 8.76], "N57": [2.23, 7.42, 0.35], "N58": [7.39, 10.55, 0.2], "N59": [5.56, 5.2, 2.7], "N60": [2.22, 4.71, 9.71], "N61": [8.18, 10.38, 5.86], "N62": [0.71, 9.08, 9.41], "N63": [2.53, 4.99, 1.76], "N64": [6.62, 9.94, 8.14], "Si65": [9.86, 1.98, 7.73], "Si66": [3.51, 10.14, 10.1], "Si67": [7.54, 6.21, 9.46], "Si68": [3.42, 2.16, 3.93], "Si69": [7.61, 0.29, 7.33], "Si70": [-0.07, 7.1, 3.56], "Si71": [3.61, 1.02, 8.36], "Si72": [1.25, 0.56, 5.87], "Si73": [4.93, 6.43, 3.76], "Si74": [6.28, 8.32, 7.52], "Si75": [5.98, 10.22, 9.72], "Si76": [1.0, 5.84, 5.91], "Si77": [5.22, 0.94, 2.8], "Si78": [3.81, 9.92, 6.21], "Si79": [7.52, 7.58, 3.44], "Si80": [2.05, 8.69, 4.9], "Si81": [8.7, 0.21, 4.36], "Si82": [7.75, 2.52, 5.39], "Si83": [1.98, 3.71, 8.28], "Si84": [2.07, 6.41, 9.5], "Si85": [8.74, 4.54, 7.14], "Si86": [10.15, 4.77, 9.37], "Si87": [2.92, 3.82, 0.46], "Si88": [9.01, 7.86, 0.9], "Si89": [2.27, 0.89, 1.43], "Si90": [0.0, 9.91, 2.71], "Si91": [6.99, 4.6, 3.44], "Si92": [5.61, 5.08, 0.93], "Si93": [0.8, 1.6, 3.7], "Si94": [5.21, 1.77, 6.05], "Si95": [1.71, 4.5, 3.22], "Si96": [7.26, 9.9, 1.81], "Si97": [1.07, 9.98, 7.97], "Si98": [3.63, 7.11, 6.8], "Si99": [0.2, 2.86, 1.2], "Si100": [5.88, 4.57, 6.0], "Si101": [3.42, 4.32, 5.73], "Si102": [7.94, 2.22, 2.23], "Si103": [5.66, 2.2, 0.15], "Si104": [3.22, 6.58, 1.46], "Si105": [8.75, 5.05, 1.27], "Si106": [8.83, 8.81, 6.04], "Si107": [4.71, 7.31, 9.63], "Si108": [1.38, 8.93, 0.37], "Si109": [10.0, 7.84, 8.69], "Si110": [8.15, 6.4, 5.68], "Si111": [8.03, 1.26, 10.16], "Si112": [4.7, 8.87, 3.36]}}, "gap_in_hse06_ev": 4.19, "gap_in_r2scan_ev": 3.3, "levels": [{"charges": "+2/+1", "above_valence_edge_in_hse06_ev": 0.04, "below_conduction_edge_in_hse06_ev": 4.14, "above_valence_edge_in_r2scan_ev": -0.77}, {"charges": "+1/0", "above_valence_edge_in_hse06_ev": 0.51, "below_conduction_edge_in_hse06_ev": 3.68, "above_valence_edge_in_r2scan_ev": -0.04}, {"charges": "+2/0", "above_valence_edge_in_hse06_ev": 0.27, "below_conduction_edge_in_hse06_ev": 3.91, "above_valence_edge_in_r2scan_ev": -0.41}], "vertical_levels": [{"from_charge": "+1", "to_charge": "0", "above_valence_edge_in_hse06_ev": 1.5, "below_conduction_edge_in_hse06_ev": 2.69}], "u_by_charge_in_hse06_ev": {"+1": 0.46}, "states_in_hse06": [{"charge": "+2", "unpaired_electrons": 0, "carriers": "bound", "lowest_of_the_charges_tried_at_fermi_levels": "below 0.04 eV", "correction_included_in_hse06_ev": 0.79, "new_bonds_between_anions": ["N28–N55 at 1.47 Å"], "trapped_pairs": [{"what": "two holes, in a new bond", "mainly_on": [{"atom": "N28", "bonds": "N at 1.47, Si at 1.72, Si at 1.87, Si at 2.00 Å"}, {"atom": "N55", "bonds": "N at 1.47, Si at 1.75, Si at 1.76 Å"}]}], "other_minima": [{"uncorrected_energy_over_this_in_hse06_ev": 1.54, "unpaired_electrons": 0}], "unpaired_electrons_tried_in_either_method": [0], "starts": {"HSE06": 2, "r²SCAN": 15}, "largest_force_ev_per_angstrom": 0.015, "relaxed_positions_of_atoms_that_moved_over_0.15_angstrom": {"N5": [0.16, 3.59, 8.4], "N28": [7.41, 5.13, 6.86], "N40": [6.74, 3.72, 4.86], "N48": [9.14, 2.84, 6.4], "N55": [8.01, 5.13, 8.19], "Si85": [9.23, 4.37, 7.18], "Si86": [10.65, 4.74, 9.57], "Si100": [5.95, 4.56, 6.13]}}, {"charge": "+1", "unpaired_electrons": 1, "carriers": "bound", "lowest_of_the_charges_tried_at_fermi_levels": "above 0.04 eV and below 0.51 eV", "correction_included_in_hse06_ev": 0.23, "atoms_with_most_spin": [{"atom": "N22", "spin": 0.8, "bonds": "Si at 1.71, Si at 1.73 Å"}], "other_minima": [{"uncorrected_energy_over_this_in_hse06_ev": 0.41, "unpaired_electrons": 1}, {"uncorrected_energy_over_this_in_hse06_ev": 0.53, "unpaired_electrons": 1}], "unpaired_electrons_tried_in_either_method": [1], "starts": {"HSE06": 6, "r²SCAN": 7}, "largest_force_ev_per_angstrom": 0.021, "relaxed_positions_of_atoms_that_moved_over_0.15_angstrom": {"N22": [6.92, 2.4, 9.97]}}, {"charge": "0", "unpaired_electrons": 0, "lowest_of_the_charges_tried_at_fermi_levels": "above 0.51 eV", "unpaired_electrons_tried_in_either_method": [0], "starts": {"HSE06": 2, "r²SCAN": 3}, "largest_force_ev_per_angstrom": 0.031}]}